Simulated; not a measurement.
{"title": "CH₃F breaking its C–F bond, on bare zinc-blende ZnS(110)", "sort": "an etchant's dissociation", "process": "chemical etching, by neutral molecules or atoms in a vacuum, with no ions, light or solvent", "equation": "the surface + CH₃F(g) → CH₃ (on 1 S) + F (on 1 Zn)", "notation": "A star marks an atom that is bound to the rest of the solid, a dot a dangling bond, and (g) one molecule or atom in the gas.", "surface": "bare zinc-blende ZnS(110).", "molecules": ["CH₃F, fluoromethane"], "series": [{"series": "A molecule breaks one of its bonds on a bare surface (the surface: bare zinc-blende ZnS(110))", "what_changes": "the etchant", "here": "CH₃F"}, {"series": "A molecule breaks one of its bonds on a bare surface (the etchant: CH₃F)", "what_changes": "the surface and its site", "here": "bare zinc-blende ZnS(110)"}], "method": {"slab": "The slab was cut from the bulk crystal, with 5 atomic layers and a bare, relaxed back. The lowest 2 are held. For this record DFT relaxed all but the 24 held atoms of the slab's 60 (Zn₃₀S₃₀), in a periodic cell of 11.39 by 10.74 Å at 90° (1.22 nm²) that is 25 Å high.", "dft": "Plane-wave PAW DFT, with a cutoff of 570 eV (around which the plane waves fade out), a 2×2 mesh of k-points shifted from Γ by 0.5 and 0.5 of a step, Gaussian smearing of 0.01 eV and a dipole correction. Each gas is one molecule in a box, at the same cutoff. Structures were converged on r²SCAN+rVV10's own forces, to 0.03 eV/Å unless a doubt says otherwise, by our optimiser, in which a learned potential only chooses the next point. Each energy is then a single point with a search for lower electronic states, magnetic ones included. The values in HSE06-D3(BJ), rev-vdW-DF2, RPBE and ωB97M-V are such single points on r²SCAN+rVV10's structures, and not those methods' own minima or saddles. RPBE has no dispersion term, so can put a state that dispersion binds, as it does a large adsorbed molecule, far too high.", "search": "Paths were searched with the potential PET-MAD (PET-MAD-S 1.6, learned from r²SCAN without spin), with D3(BJ) added. From 4 choices of reacting atoms it relaxed 99 poses with the bonds half made, tried to climb from 16 of them to saddles, and drove the bonds from 10 other starts, and found 26 paths, repeats included. The choices were of these sorts: with only F drawn to Zn; with F drawn to Zn and C to S; with F drawn to Zn and C to Zn. 5 of the lowest paths were then tried in DFT. The record gives one that runs downhill from the gas if there is one, and otherwise the lowest, preferring those without side reactions. Each saddle has a negative curvature in DFT, and was followed down on both sides. A lower path, or another reaction altogether, may exist. Any barrier between the gas and the path's start wasn't searched for in DFT. Beside those counts, a second search from 35 new starts, with another learned potential, offered DFT two further paths. The lowest product was sought from poses of the whole gas, and then by 432 relaxations in another learned potential, with the fragments set down at random sites or as in like cases' products. DFT relaxed 4 of the forms that those searches gave. The times that are listed leave out those searches' runs on the potentials.", "zero_point_terms": "They are harmonic, from the vibrations of 13 atoms at and around the reacting bonds, with all the others held.", "warnings": "The optimiser's points go through the program's interface for dynamics, which can warn of a trajectory's energy whenever the search jumps to an unrelated structure. A real change of electronic state at a given structure shows against its single point, and is then listed as a doubt."}, "known_errors": ["This sort of step hasn't been checked against measurements. Where 17 saddles from the same search were set against experiments, mostly for small molecules on silicon and metals, r²SCAN+rVV10's energy from the gas was off by 0.38 eV on average (70% of their mean size), and too low in 16.", "In a random 44 steps with a whole barrier, a harder search from another seed moved that by a mean 0.04 eV (3%), and lowered no highest saddle by over 0.05 eV, but in two it found only a barrier 0.3 or 0.5 eV (5 or 48%) higher. Of eight with a partial or stray path, it lowered one by 1.05 eV (75% of those barriers' mean). Of 11 with no barrier, it gave a saddle in one. ", "Energies are electronic ones, extrapolated to no smearing, with no zero-point, thermal or entropy terms and no spin–orbit coupling. They hold for this slab and coverage, and the slab's size wasn't varied for this case.", "The usual search tries only some starts, at nearby pairs of sites, so for a dissociation it can miss a much easier route, such as an attack from another side or by a farther atom."], "reacting_bonds": {"mechanism_searched": "One C–F bond parts. The halves were drawn towards open atoms of the surface, but are free to end anywhere, or to part further.", "site_and_mechanism": "with F drawn to Zn and C to S", "bonds_to_break": ["F65–C61"], "pairs_that_the_search_drew_together": ["Zn49–F65", "S55–C61"]}, "outcome": "One saddle was found on the path. The lowest product found with no other bond of the gas parted is another form of CH₃ (on 1 S) + F (on 1 Zn).", "values": [{"quantity": "barrier", "definition": "The energy of the saddle less that of the path's start.", "eV": {"r²SCAN+rVV10": 1.11, "HSE06-D3(BJ)": 1.29, "rev-vdW-DF2": 1.06, "RPBE": 1.3, "ωB97M-V": 1.35}, "agreement": "The slab's 4 methods with dispersion span 0.29 eV, or 26% of r²SCAN+rVV10's value.", "zero_point_term_to_add_eV": {"r²SCAN+rVV10": -0.03}}, {"quantity": "saddle's energy from the gas", "definition": "The energy of the saddle less that of the reactants apart. It's negative where the saddle lies below the gas's level.", "eV": {"r²SCAN+rVV10": 0.62, "HSE06-D3(BJ)": 0.88, "rev-vdW-DF2": 0.69, "RPBE": 1.33, "ωB97M-V": 0.87}, "agreement": "The slab's 4 methods with dispersion agree on the sign, and span 0.26 eV, or 42% of r²SCAN+rVV10's value. RPBE, without dispersion, has the same sign as r²SCAN+rVV10.", "zero_point_term_to_add_eV": {"r²SCAN+rVV10": 0.01}}, {"quantity": "reverse barrier", "definition": "The energy of the saddle less that of the path's end.", "eV": {"r²SCAN+rVV10": 1.04, "HSE06-D3(BJ)": 1.21, "rev-vdW-DF2": 1.04, "RPBE": 1.18, "ωB97M-V": 1.19}, "agreement": "The slab's 4 methods with dispersion span 0.17 eV, or 16% of r²SCAN+rVV10's value.", "zero_point_term_to_add_eV": {"r²SCAN+rVV10": -0.01}}, {"quantity": "largest rise", "definition": "Each method's own largest rise from one state to a later one, between the reactants and the products, among the states that it calculated. In r²SCAN+rVV10 it's from the path's start to the saddle.", "eV": {"r²SCAN+rVV10": 1.11, "HSE06-D3(BJ)": 1.29, "rev-vdW-DF2": 1.06, "RPBE": 1.33, "ωB97M-V": 1.35}, "agreement": "The slab's 4 methods with dispersion span 0.29 eV, or 26% of r²SCAN+rVV10's value.", "zero_point_term_to_add_eV": {"r²SCAN+rVV10": -0.03}}, {"quantity": "adsorption energy", "definition": "The energy of the path's start less that of the reactants apart. It's negative where the gas binds, before it reacts. Only places near the reacting sites were searched.", "eV": {"r²SCAN+rVV10": -0.49, "HSE06-D3(BJ)": -0.41, "rev-vdW-DF2": -0.36, "RPBE": 0.04, "ωB97M-V": -0.48}, "agreement": "The slab's 4 methods with dispersion agree on the sign, and span 0.13 eV, or 27% of r²SCAN+rVV10's value. RPBE, without dispersion, has the opposite sign to r²SCAN+rVV10.", "zero_point_term_to_add_eV": {"r²SCAN+rVV10": 0.04}}, {"quantity": "reaction energy", "definition": "The energy of the path's end less that of the reactants apart. It's negative where the step releases energy. The product is the minimum in which this path ends, and may not be the lowest.", "eV": {"r²SCAN+rVV10": -0.42, "HSE06-D3(BJ)": -0.33, "rev-vdW-DF2": -0.35, "RPBE": 0.15, "ωB97M-V": -0.32}, "agreement": "The slab's 4 methods with dispersion agree on the sign, and span 0.10 eV, or 24% of r²SCAN+rVV10's value. RPBE, without dispersion, has the opposite sign to r²SCAN+rVV10.", "zero_point_term_to_add_eV": {"r²SCAN+rVV10": 0.01}}, {"quantity": "reaction energy to the lowest product found", "definition": "The energy of the same bond's splitting, to the lowest product of a separate search over sites and conformers, which a learned potential proposed and DFT relaxed. No path to that product was calculated. This case's series take this value. In it C61 is bonded to H64, H62, H63 and S56; F65 is bonded to Zn49.", "eV": {"r²SCAN+rVV10": -0.55, "HSE06-D3(BJ)": -0.48, "rev-vdW-DF2": -0.48, "RPBE": -0.02, "ωB97M-V": -0.47}, "agreement": "The slab's 4 methods with dispersion agree on the sign, and span 0.08 eV, or 15% of r²SCAN+rVV10's value."}], "rate_constants": {"about": "log₁₀ of rates in s⁻¹ over one saddle at one site, by harmonic transition-state theory. Each takes its method's energies, and r²SCAN+rVV10's quantum vibrations of the atoms that the zero-point terms cover, with those under 50 cm⁻¹ raised to that. The spread is that of the methods with dispersion. It isn't the whole error, since tunnelling, other paths, anharmonic motion and the other atoms' entropy are left out. None is given where a barrier is too low for the theory, or from a molecule that the method binds by under 3kT. They haven't been checked against measurements, and aren't rates of growth or etching.", "tables": [{"of": "From the gas over the saddle. It's for a free site and an ideal gas at 1 Torr, and holds while adsorbed molecules mostly desorb again. None is given where they would mostly fill the site.", "rates": [{"celsius": 25, "log10_per_second": {"r²SCAN+rVV10": -9.3, "HSE06-D3(BJ)": -13.7, "rev-vdW-DF2": -10.6, "RPBE": -21.4, "ωB97M-V": -13.6}, "spread_in_decades": 4.4}, {"celsius": 250, "log10_per_second": {"r²SCAN+rVV10": -4.6, "HSE06-D3(BJ)": -7.1, "rev-vdW-DF2": -5.3, "RPBE": -11.4, "ωB97M-V": -7.0}, "spread_in_decades": 2.5}, {"celsius": 600, "log10_per_second": {"r²SCAN+rVV10": -1.8, "HSE06-D3(BJ)": -3.3, "rev-vdW-DF2": -2.3, "RPBE": -5.9, "ωB97M-V": -3.3}, "spread_in_decades": 1.5}]}, {"of": "From the path's start over the saddle. The molecule can desorb instead, so this doesn't rank gases by how readily they react.", "rates": [{"celsius": 25, "log10_per_second": {"r²SCAN+rVV10": -7.0, "HSE06-D3(BJ)": -9.9, "rev-vdW-DF2": -6.1, "RPBE": null, "ωB97M-V": -11.0}, "spread_in_decades": 4.9}, {"celsius": 250, "log10_per_second": {"r²SCAN+rVV10": 0.8, "HSE06-D3(BJ)": -0.9, "rev-vdW-DF2": 1.4, "RPBE": null, "ωB97M-V": -1.5}, "spread_in_decades": 2.9}, {"celsius": 600, "log10_per_second": {"r²SCAN+rVV10": 5.1, "HSE06-D3(BJ)": 4.0, "rev-vdW-DF2": 5.4, "RPBE": null, "ωB97M-V": 3.7}, "spread_in_decades": 1.7}]}, {"of": "Backwards from the path's end over the saddle.", "rates": [{"celsius": 25, "log10_per_second": {"r²SCAN+rVV10": -5.3, "HSE06-D3(BJ)": -8.2, "rev-vdW-DF2": -5.3, "RPBE": -7.7, "ωB97M-V": -7.9}, "spread_in_decades": 2.9}, {"celsius": 250, "log10_per_second": {"r²SCAN+rVV10": 2.3, "HSE06-D3(BJ)": 0.6, "rev-vdW-DF2": 2.3, "RPBE": 0.9, "ωB97M-V": 0.8}, "spread_in_decades": 1.7}, {"celsius": 600, "log10_per_second": {"r²SCAN+rVV10": 6.3, "HSE06-D3(BJ)": 5.3, "rev-vdW-DF2": 6.3, "RPBE": 5.5, "ωB97M-V": 5.5}, "spread_in_decades": 1.0}]}]}, "states": {"about": "All of these are r²SCAN+rVV10's, unless a key names another method. An atom's number is its place in the cell, and a bonded neighbour is any atom within about 1.3 times the sum of the covalent radii, which at a saddle can be a mere contact. Energies count from the surface before the step, with any arriving gas far away. An imaginary wavenumber is from DFT's curvature along a direction that the optimiser's model gave, so its size is a lower limit. Stiff vibrations are the harmonic ones above 1300 cm⁻¹, of the atoms around the reacting bonds alone. A slab's gap and edges are those of the whole thin slab at its k-points, surface states and underside included, so they aren't the material's own. Those points omit Γ, so they can overstate even the slab's gap, and serve only to compare states. Where a molecule has no bound empty level, its LUMO is a state of its box. The dipole is the whole cell's, and is positive where its positive end is on top.", "in_order": [{"state": "the surface before the step", "is": "a minimum", "bonded_neighbours_Å": {"Zn49": "S56 2.25, S60 2.25, S43 2.27", "S55": "Zn50 2.25, Zn52 2.25, Zn40 2.31"}, "bader_charges_e": {"Zn49": 0.93, "S55": -0.91}, "gap_eV": {"r²SCAN+rVV10": 3.61, "HSE06-D3(BJ)": 4.31}, "band_edges_from_the_vacuum_eV": {"r²SCAN+rVV10": {"highest_filled": -6.5, "lowest_empty": -2.9}, "HSE06-D3(BJ)": {"highest_filled": -6.94, "lowest_empty": -2.63}}, "dipole_e_Å": 0.0}, {"state": "the arriving gas", "is": "a molecule of CH₃F", "lengths_Å": {"F65–C61": 1.39}, "stiff_vibrations_per_cm": [1481, 1491, 1491, 3025, 3110, 3112], "bonded_neighbours_Å": {"C61": "H63 1.09, H64 1.09, H62 1.09, F65 1.39", "F65": "C61 1.39"}, "bader_charges_e": {"C61": 0.62, "F65": -0.67}, "homo_lumo_gap_eV": {"r²SCAN+rVV10": 8.36, "HSE06-D3(BJ)": 9.09}}, {"state": "the path's start", "is": "a minimum", "energy_eV": -0.49, "lengths_Å": {"F65–C61": 1.42, "Zn49–F65": 2.22, "S55–C61": 3.65}, "stiff_vibrations_per_cm": [1469, 1473, 1478, 3057, 3156, 3169], "bonded_neighbours_Å": {"Zn49": "F65 2.22, S60 2.26, S56 2.27, S43 2.29", "S55": "Zn52 2.25, Zn50 2.25, Zn40 2.32", "C61": "H62 1.09, H63 1.09, H64 1.09, F65 1.42", "F65": "C61 1.42, Zn49 2.22"}, "bader_charges_e": {"Zn49": 1.0, "S55": -0.92, "C61": 0.54, "F65": -0.69, "sum over the atoms from the gas": 0.0}, "gap_eV": {"r²SCAN+rVV10": 3.61, "HSE06-D3(BJ)": 4.3}, "dipole_e_Å": 0.39}, {"state": "the saddle", "is": "a saddle", "energy_eV": 0.62, "lengths_Å": {"F65–C61": 1.92, "Zn49–F65": 1.94, "S55–C61": 2.3}, "imaginary_wavenumber_per_cm": 464, "stiff_vibrations_per_cm": [1368, 1404, 3125, 3313, 3349], "bonded_neighbours_Å": {"Zn49": "F65 1.94, S60 2.28, S56 2.30, S43 2.44", "S55": "Zn50 2.28, Zn52 2.29, Zn40 2.39", "C61": "H62 1.07, H63 1.08, H64 1.08", "F65": "Zn49 1.94"}, "bader_charges_e": {"Zn49": 1.08, "S55": -0.82, "C61": 0.14, "F65": -0.68, "sum over the atoms from the gas": -0.24}, "gap_eV": {"r²SCAN+rVV10": 3.51, "HSE06-D3(BJ)": 4.23}, "dipole_e_Å": -0.02}, {"state": "the path's end", "is": "a minimum", "energy_eV": -0.42, "lengths_Å": {"F65–C61": 2.92, "Zn49–F65": 1.84, "S55–C61": 1.82}, "stiff_vibrations_per_cm": [1364, 1461, 1485, 2942, 3097, 3147], "bonded_neighbours_Å": {"Zn49": "F65 1.84, S60 2.31, S56 2.33, S43 2.42", "S55": "C61 1.82, Zn52 2.33, Zn50 2.34, Zn40 2.43", "C61": "H64 1.09, H63 1.09, H62 1.10, S55 1.82", "F65": "Zn49 1.84"}, "bader_charges_e": {"Zn49": 1.11, "S55": -0.56, "C61": -0.1, "F65": -0.78, "sum over the atoms from the gas": -0.59}, "gap_eV": {"r²SCAN+rVV10": 3.46, "HSE06-D3(BJ)": 4.19}, "dipole_e_Å": -0.06}]}, "structures": {"about": "Positions in Å of the reacting groups and the atoms that hold them, with the vacuum along +z. The minima and saddles are r²SCAN+rVV10's. The slab is periodic in its plane, so two bonded atoms may be printed a cell apart.", "the path's start": "Zn40 5.68 13.43 11.90; S43 3.80 12.08 11.82; Zn49 3.79 10.46 13.45; Zn50 3.79 15.74 13.30; Zn52 7.60 15.75 13.29; S55 5.70 14.69 13.85; S56 5.70 9.31 13.87; S60 1.90 9.29 13.86; C61 4.74 12.03 16.16; H62 4.71 13.07 16.47; H63 5.70 11.78 15.73; H64 4.48 11.36 16.97; F65 3.75 11.88 15.16", "the saddle": "Zn40 5.65 13.42 11.82; S43 3.81 12.02 11.93; Zn49 3.79 10.46 13.80; Zn50 3.71 15.86 13.25; Zn52 7.71 15.80 13.30; S55 5.68 14.83 13.75; S56 5.73 9.22 13.87; S60 1.87 9.23 13.89; C61 4.90 13.04 14.94; H62 3.97 13.25 14.45; H63 5.64 12.40 14.51; H64 5.05 13.40 15.95; F65 3.95 11.45 15.46", "the path's end": "Zn40 5.65 13.32 11.76; S43 3.79 12.03 11.86; Zn49 3.76 10.61 13.82; Zn50 3.61 15.83 13.30; Zn52 7.79 15.88 13.22; S55 5.73 14.87 13.64; S56 5.67 9.28 13.89; S60 1.90 9.25 13.88; C61 5.88 13.88 15.16; H62 5.04 13.18 15.21; H63 6.83 13.35 15.10; H64 5.89 14.57 16.00; F65 3.71 11.94 15.09"}, "run_times": ["search for the step's paths with the learned potential PET-MAD and D3(BJ) (65 atoms): 423 s on 16 vCPUs (AMD EPYC).", "starts for a second search with the learned potential PET-MAD and D3(BJ) (65 atoms): 123 s on 8 vCPUs (AMD EPYC).", "searches for saddles and their ends with a learned potential, and not DFT (65 atoms): 79 s on one shared H100.", "single points on a second search's paths with the learned potential PET-MAD and D3(BJ) (65 atoms): 44 s on 4 vCPUs (Intel Xeon).", "r²SCAN+rVV10 relaxation, with the learned potential PET-MAD choosing the steps, 7 runs (60 to 65 atoms): 78 to 288 s each on 16 vCPUs (AMD EPYC 9755, Intel Xeon).", "r²SCAN+rVV10 single point, with a search for lower electronic states, 10 runs (60 to 65 atoms): 88 to 163 s each on 16 vCPUs (AMD EPYC, AMD EPYC 9755, Intel Xeon, Intel Xeon 6975P-C).", "r²SCAN+rVV10 relaxation of a molecule in the DFT code, with the learned potential PET-MAD choosing the steps (5 atoms): 12 s on 8 vCPUs (AMD EPYC).", "r²SCAN+rVV10 single point of a molecule in the DFT code, with a search for lower electronic states (5 atoms): 22 s on 8 vCPUs (AMD EPYC).", "r²SCAN+rVV10 search for saddles and their ends in the DFT code, with the learned potential PET-MAD choosing the steps (65 atoms): 1,013 s on 16 vCPUs (AMD EPYC).", "rev-vdW-DF2 single point, with a search for lower electronic states, 2 runs (60 to 65 atoms): 111 to 163 s each on 16 vCPUs (AMD EPYC 9755, Intel Xeon).", "RPBE single point, with a search for lower electronic states, 2 runs (60 to 65 atoms): 94 to 98 s each on 16 vCPUs (AMD EPYC 9755, Intel Xeon).", "HSE06-D3(BJ) single point, with a search for lower electronic states (65 atoms): 19 s on one H100.", "ωB97M-V single point, with a search for lower electronic states (65 atoms): 56 s on one H100.", "rev-vdW-DF2 single point of a molecule in the DFT code, with a search for lower electronic states (5 atoms): 15 s on 8 vCPUs (AMD EPYC).", "RPBE single point of a molecule in the DFT code, with a search for lower electronic states (5 atoms): 9 s on 8 vCPUs (AMD EPYC).", "HSE06-D3(BJ) single point of a molecule in the DFT code, with a search for lower electronic states (5 atoms): 16 s on 8 vCPUs (AMD EPYC).", "ωB97M-V single point of a molecule in the DFT code, with a search for lower electronic states (5 atoms): 39 s on 8 vCPUs (AMD EPYC).", "HSE06-D3(BJ) single point, with a search for lower electronic states (60 atoms): 471 s on 16 vCPUs (AMD EPYC).", "ωB97M-V single point, with a search for lower electronic states (60 atoms): 3,106 s on 16 vCPUs (Intel Xeon).", "rev-vdW-DF2 single points on 3 structures in the DFT code, with a search for lower electronic states (65 atoms): 479 s on 16 vCPUs (Intel Xeon).", "RPBE single points on 3 structures in the DFT code, with a search for lower electronic states (65 atoms): 237 s on 16 vCPUs (Intel Xeon 6975P-C).", "HSE06-D3(BJ) single points on 3 structures in the DFT code, with a search for lower electronic states (65 atoms): 1,704 s on 16 vCPUs (AMD EPYC).", "ωB97M-V single points on 3 structures in the DFT code, with a search for lower electronic states (65 atoms): 7,020 s on 16 vCPUs (AMD EPYC).", "r²SCAN+rVV10 force constants by finite differences in the DFT code, 4 runs (60 to 65 atoms): 1,629 to 2,538 s each on 16 vCPUs (Intel Xeon).", "r²SCAN+rVV10 force constants by finite differences in the DFT code (5 atoms): 70 s on 8 vCPUs (AMD EPYC)."]}